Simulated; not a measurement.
{"formula": "Ba6P2NBr3", "space_group": "C2/m", "property": "refractive index and optical absorption", "method": {"name": "r²SCAN+rVV10 by independent particles, moved to HSE06's gap, without excitons, local fields, phonons or spin–orbit coupling", "program": "dft", "known_error": "In our tests on 54 crystals with direct gaps over 1.2 eV, it missed the refractive index measured below the gap by 3% on average, while Abbe numbers were about a quarter too high, and absorption near the edge was often only half the measured."}, "notes": ["The onsets share the error of HSE06's gap. In our tests on 150 semiconductors to which it gave 1 to 4 eV, HSE06 missed the measured gap by 0.3 eV on average, and was up to about 1 eV too narrow in ionic ones.", "Coordinates of k are in the reciprocal axes of the conventional cell.", "The remaining notes are on the crystal's structure and ground state.", "The gap in r²SCAN+rVV10 is typically 20 to 30% too narrow, by our tests."], "caution": "Some of these results are doubtful; see the notes after them.", "structure": {"cell": {"a": 7.765, "b": 13.457, "c": 8.258, "beta": 108.42}, "sites": [["Ba", "4i", 0.2348, 0, 0.7975], ["Ba", "8j", 0.2204, 0.1523, 0.2037], ["P", "4g", 0, 0.3337, 0], ["N", "2a", 0, 0, 0], ["Br", "2d", 0, 0.5, 0.5], ["Br", "4h", 0, 0.1719, 0.5]], "relaxed_in": "r²SCAN+rVV10", "starting_structure": "a calculated one from the Alexandria database"}, "values": {"refractive_index_at_long_wavelengths": 2.28, "electronic_permittivity": 5.22, "refractive_index_at_589_nm": 2.65, "refractive_index_at_589_nm_by_polarisation": {"perpendicular to the ab plane": 2.53, "along b": 2.7, "along a": 2.71}, "birefringence_at_long_wavelengths": 0.043, "birefringence_at_589_nm": 0.177, "abbe_number": null, "onset_of_direct_absorption_at_1_per_μm_eV": 2.02, "onset_above_band_gap_eV": 0.11, "onset_of_direct_absorption_at_10_per_μm_eV": 2.65, "direct_absorption_at_589_nm_per_μm": 2.8, "efficiency_of_an_ideal_solar_cell_0.5_μm_thick_by_direct_absorption_percent": 21.2}, "ground_state": {"method": "r²SCAN+rVV10", "program": "dft", "energy_above_hull_meV_per_atom": 25, "magnetic_order": "none"}, "notes_on_the_results": {"notes": ["Every transition is moved up by 0.54 eV, which makes the least direct gap 1.96 eV, as in HSE06. The band gap in HSE06 is 1.92 eV, and without phonons nothing is absorbed between the two.", "The transition across r²SCAN+rVV10's least direct gap, at the zone-boundary point k = (0, 1, 0), is weak: its Kane energy 2|p|²/m is 0.13 eV, as a mean over polarisations. The first transition at that point whose mean Kane energy is 1 eV or more lies 2.24 eV higher.", "The polarisations' onsets lie close together: their spread, from where one reaches 1 per μm to where all do, is 0.03 eV.", "Up to 9 eV, the mean ε₂, smoothed by 0.1 eV, has peaks of 3.5 at 3.2 eV, 4.9 at 4.4 eV, 4.7 at 5.8 eV and 5.2 at 6.8 eV.", "Light of 589 nm lies above the direct gap, so the index there is the real part of a complex one, which we haven't tested and which can change fast with the wavelength. The mean index rises by 0.2037 from 656 to 486 nm, for an Abbe number of 8.1, which doesn't count, since the crystal absorbs at or near those wavelengths.", "Sunlight (AM1.5G) offers 16.5 mA/cm² above the band gap of 1.92 eV, of which a film 500 nm thick on a mirror, with no reflection at its front, absorbs 14.3. With only the radiative loss of a perfect absorber with that gap, a film's efficiency would be 21.2%."]}, "run_times": {"this_property": ["HSE06 single point with band energies (12 atoms, 36 k-points, bands at 6 k-points): 18 s on 32 vCPUs (Intel Xeon).", "r²SCAN+rVV10 single point with independent-particle optics (12 atoms, 45 k-points, 149 bands, k·p interpolation between the k-points): 74 s on 4 vCPUs (Intel Xeon).", "r²SCAN+rVV10 single point with independent-particle optics (12 atoms, 45 k-points, 1 k-point for the optics, 51 empty bands): 49 s on 4 vCPUs (Intel Xeon).", "Together these used 18 vCPU-minutes."]}}